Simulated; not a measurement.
{"formula": "VSiO3", "space_group": "C2/c", "property": "magnetic ordering temperature, exchange couplings and magnons", "method": {"name": "r²SCAN+U (U = 1 eV on V) fit to collinear orders' energies, with a classical Monte Carlo", "program": "The DFT code and UppASD 6.0.2", "known_error": "On oxides and fluorides with a U it was mostly too low, and came within a quarter of the measured ordering temperature for 7 of 9 in our first test but only 1 of 11 in a second, where it gave 0.1 to 2 times the measured one, and it was far too high for a ferromagnetic iodide."}, "notes": ["These values belong to the calculated collinear order, which may well not be the real one, and another order would have others.", "The couplings are from the energies of collinear orders, with the relaxed crystal held. 13 runs were made, in cells of up to 40 atoms. The k-meshes have 24 to 48 points.", "The model leaves out anisotropy, which can hold a collinear order against a small gain.", "The Curie–Weiss temperature is much rougher than an ordering temperature, and can have the wrong sign where couplings compete.", "A coupling's neighbours are the number of such pairs that an atom of its first site has, on average.", "With the same couplings, quantum spins S would have mean-field and Curie–Weiss temperatures (S + 1)/S times as large as these classical ones.", "With a U the couplings and magnons may still be too strong. Classical spins order too low, which can hide that in the temperature.", "An element's sites are numbered as they come in the structure.", "The remaining notes are on the crystal's structure and ground state.", "In our tests on oxides, the gap in r²SCAN with a U missed measured ones by 0.5 eV on average, and was about as often too wide as too narrow.", "r²SCAN+U can choose the wrong magnetic order, or give one to a crystal that really has none."], "values": {"neel_temperature_K": null, "mean_field_temperature_K": null, "curie_weiss_temperature_K": -689, "model_keeps_the_order": false, "magnon_bandwidth_meV": null, "mean_spins_with_what_they_induce_μB": {"V1": 3.0, "V2": 3.0}, "chief_couplings": [{"pair": "V1–V2", "distance_Å": 2.97, "neighbours": 2, "spins": "opposed", "J_meV": -56.7}, {"pair": "V1–V2", "distance_Å": 3.3, "neighbours": 1, "spins": "parallel", "J_meV": -6.6}, {"pair": "V1–V2", "distance_Å": 4.94, "neighbours": 2, "spins": "parallel", "J_meV": -1.3}, {"pair": "V1–V1", "distance_Å": 3.0, "neighbours": 2, "spins": "opposed", "J_meV": -55.5}]}, "structure": {"cell": {"a": 9.578, "b": 8.985, "c": 4.973, "beta": 100.28}, "sites": [["V", "4e", 0, 0.0936, 0.25], ["V", "4e", 0, 0.7263, 0.25], ["Si", "8f", 0.2007, 0.4103, 0.2916], ["O", "8f", 0.1248, 0.2679, 0.1453], ["O", "8f", 0.1272, 0.0928, 0.6483], ["O", "8f", 0.1475, 0.4434, 0.5891]], "relaxed_in": "r²SCAN+U (U = 1 eV on V)", "starting_structure": "a calculated one from the Materials Project"}, "ground_state": {"method": "r²SCAN+U", "program": "dft", "energy_above_hull_meV_per_atom": 19, "magnetic_order": "antiferromagnetic"}, "notes_on_the_results": {"notes": ["They are fitted to E = −Σ J e·e over pairs of unit vectors, so a positive J favours parallel spins. There are 7 couplings, out to 5.0 Å, which take in those of longer bonds. Of the couplings, 3 are too small to tell from none, and taken as none. The fit misses the energies by 0.81 meV per spin, where those energies span 170 meV per spin.", "All of one atom's couplings add up to: V1 +215, V2 +104 meV. In such a sum each counts as positive where it favours this order. In the model, parallel spins lie 169 meV per spin above this order, with the structure held.", "Cooled in UppASD, the model ends in another collinear order, 2.6 meV per spin below this order. That gain is 3.1% of the cooled state's energy. In that state the V1–V2 pairs at 4.94 Å that are parallel in this order have a mean cosine of −1.00.", "In a classical Monte Carlo (UppASD) the cooled state orders at 192 K, against 689 K in mean field. Since that state isn't the collinear order that was calculated, neither of its temperatures is given as a value."]}, "run_times": {"this_property": ["r²SCAN+U single point, 5 runs (20 atoms, 48 k-points, spin-polarised): 14 to 27 s each on 4 vCPUs, summing to 1.8 min.", "r²SCAN+U single point, 8 runs (40 atoms, spin-polarised): from 9 s to 27 s (both of those: 3×3×3 k-mesh) on 16 vCPUs (AMD EPYC), summing to 1.7 min.", "UppASD, classical Heisenberg Monte Carlo temperature scan with the model's ground state (4 spins and 12 couplings per cell, supercells of some thousands of spins): 32 s on 16 vCPUs (AMD EPYC).", "Together these used 43 vCPU-minutes."]}}